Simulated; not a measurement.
{"formula": "Ca2Ir2Si", "space_group": "C2/c", "property": "vacancy", "of": {"defect": "Ca vacancy", "charge": 0}, "method": {"name": "r²SCAN supercell, relaxed in a fixed cell", "program": "dft", "known_error": "In 25 pure metals the vacancy's energy was 0.3 eV from the measured one on average and up to 1.1 eV off; no alloy or metallic compound was checked, and of magnetic compounds only two oxides, whose O vacancies were 0.3 and 0.9 eV too high."}, "notes": ["It is in a supercell of 60 atoms that repeats every 9.7 Å.", "In the compound the chemical potential of Ca is at most its element's, and wherever it is lower, the vacancy costs less by as much.", "The values leave out spin–orbit coupling."], "values": {"formation_energy_with_its_atom_put_in_its_element_eV": 2.71, "the_same_with_no_atom_moved_eV": 3.17, "element_as": "fcc Ca (space group Fm-3m)", "change_of_net_moment_muB": 0.0}, "structure": {"cell": {"a": 9.675, "b": 5.821, "c": 7.288, "beta": 100.45}, "sites": [["Ca", "8f", 0.1459, 0.1313, 0.1388], ["Ir", "8f", 0.1324, 0.3571, 0.51], ["Si", "4e", 0, 0.5647, 0.25]], "relaxed_in": "r²SCAN", "starting_structure": "a measured one from the Crystallography Open Database"}, "ground_state": {"method": "r²SCAN", "program": "dft", "energy_above_hull_meV_per_atom": 0, "magnetic_order": "none"}, "notes_on_the_results": {"notes": ["Relaxing moves the nearest atoms: 6 Ir by 0.02 Å outwards on average; 3 Si by between 0.07 Å inwards and 0.04 Å outwards; 3 Ca by 0.22 to 0.52 Å inwards.", "A learned potential (PET-OMat) gave DFT its first guess, and found no other low minimum by pushing the atoms around this vacancy. From the undistorted crystal, DFT reached the same energy."]}, "run_times": {"this_property": ["The learned potential PET-OMat, relaxations of a supercell with a vacancy (59 atoms, 1 defect position): 22 s on 16 vCPUs (Intel Xeon).", "r²SCAN relaxation in a fixed cell, 3 runs (18 k-points): from 74 s (60 atoms, 5 steps) to 90 s (59 atoms, 6 steps) on 16 vCPUs (AMD EPYC), summing to 4.0 min.", "r²SCAN single point, 7 runs: from 20 s (10 atoms, 720 k-points) to 4.0 min (59 atoms, 120 k-points) on 16 vCPUs (AMD EPYC), summing to 12 min.", "r²SCAN single point (10 atoms, 108 k-points): 14 s on 4 vCPUs (AMD EPYC).", "Together these used 4.3 vCPU-hours.", "Its runs, timed or not, include those on the perfect crystal, but not any shared ones behind its element's energy."]}}